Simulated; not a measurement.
{"formula": "Ca2Au3Ga2", "space_group": "C2/m", "property": "Bader charges", "method": {"name": "r²SCAN, with Bader's analysis of the density", "program": "our DFT code", "known_error": "In our tests on over 100 crystals, our DFT code's and VASP's mean charges of an element differed by 0.01 e in the median, and by about 0.3 e at most, in perchlorates, where our DFT code's match a calculation with all the electrons."}, "notes": ["A Bader charge is not an oxidation state: in a salt it's usually smaller, and in an alloy it also counts how the atoms share the space.", "Our own script averages the atoms' charges, and gives any maximum of the density on a bond between two like atoms of a non-metal or metalloid to those atoms.", "Electrons between the atoms, as in an electride, count as an atom's unless the density has a maximum there.", "The values leave out spin–orbit coupling."], "structure": {"cell": {"a": 10.923, "b": 4.091, "c": 7.25, "beta": 115.61}, "sites": [["Ca", "4i", 0.3709, 0, 0.2343], ["Au", "2a", 0, 0, 0], ["Au", "4i", 0.1162, 0, 0.4378], ["Ga", "4i", 0.3452, 0, 0.7727]], "relaxed_in": "r²SCAN", "starting_structure": "a calculated one from the Alexandria database"}, "values": {"mean_charges_e": {"Ca": 1.4, "Au": -0.94, "Ga": 0.01}, "mean_basin_volumes_Å3": {"Ca": 14.1, "Au": 26.3, "Ga": 19.5}}, "ground_state": {"method": "r²SCAN", "program": "our DFT code", "energy_above_hull_meV_per_atom": 89, "magnetic_order": "none"}, "notes_on_the_results": {"notes": ["The remaining notes are on the crystal's structure and ground state.", "Another structure of this formula, one from Alexandria in space group Cmcm, lies 72 meV per atom below the crystal."]}, "run_times": {"this_property": ["Our DFT code, r²SCAN single point with Bader charges (7 atoms, 672 k-points): 8 s on 16 vCPUs (AMD EPYC)."]}}